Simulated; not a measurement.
{"formula": "Ba7TeSe5", "space_group": "Cmcm", "property": "surface energy and work function", "of": {"face": "(0 0 1)", "termination": "half a plane of BaTe, with Ba at 2.07 Å beneath it as cut"}, "method": {"name": "r²SCAN+rVV10 on a slab", "program": "dft", "known_error": "In our r²SCAN tests on four faces of Fe and Ni, work functions were 0.25 to 1.0 eV too low, and Fe's mean surface energy matched measurement; other magnets' are untested."}, "notes": ["The slab was started in the crystal's magnetic order, and no other was tried at the face.", "The surface stress is rough: in our test on one face of a metal, it went from 0.8 to 1.9 N/m with the mesh and the thickness.", "The cut leaves half of one plane on each side, and a face that ends in a whole plane can have very different values.", "The slab is bare and stoichiometric. A learned potential (PET-OMat) chose its cut and starting positions, from which r²SCAN+rVV10 relaxed it. A reconstruction may have been missed, and no other thickness was tried.", "The values leave out spin–orbit coupling.", "The remaining notes are on the crystal's structure and ground state.", "r²SCAN+rVV10 can give a metal moments that are too large, or that the real one lacks, and can choose the wrong order."], "caution": "The crystal's structure or ground state is in some doubt; see the notes after the results.", "structure": {"cell": {"a": 4.688, "b": 15.395, "c": 27.68}, "sites": [["Ba", "4c", 0, 0.4659, 0.25], ["Ba", "8f", 0, 0.0897, 0.6051], ["Ba", "8f", 0, 0.1771, 0.1753], ["Ba", "8f", 0, 0.3632, 0.5347], ["Te", "4c", 0, 0.7955, 0.25], ["Se", "4a", 0, 0, 0], ["Se", "8f", 0, 0.273, 0.0734], ["Se", "8f", 0, 0.456, 0.6424]], "relaxed_in": "r²SCAN+rVV10", "starting_structure": "a calculated one from the Alexandria database", "slab": {"atoms": 52, "thickness_A": 27.7, "surface_cell": {"a": 4.69, "b": 15.39, "gamma": 90.0}}}, "values": {"surface_energy_J_per_m2": 0.42, "work_function_eV": 2.37, "tensile_surface_stress_averaged_over_directions_N_per_m": 0.0, "outer_atoms_move_out_from_slab_middle_A": {"Ba": 0.03, "Te": -0.71}}, "ground_state": {"method": "r²SCAN+rVV10", "program": "dft", "energy_above_hull_meV_per_atom": 38, "magnetic_order": "ferromagnetic", "kind_of_order_is_decided_in_this_method": false}, "notes_on_the_results": {"notes": ["The cut breaks 5.5 Ba–Te (3.62 Å) and 2.8 Ba–Se (3.21 Å) bonds per nm², besides 2.8 Ba–Te (4.38 Å) contacts, for the two new faces together.", "Another cut of this face gives 0.43 J/m², as the mean of its two sides.", "The remaining notes are on the crystal's structure and ground state.", "The magnetic order is undecided, since a rougher run with opposed spins, which are slight within the atomic spheres, ended near or below parallel spins and wasn't followed up."]}, "run_times": {"this_property": ["The learned potential PET-OMat, first guess at the structure, which DFT may not use (26 atoms): 8 s on 4 vCPUs (Intel Xeon).", "The learned potential PET-OMat, screening and relaxations of candidate slabs, 3 runs (at most 96 atoms): from 63 s (1 face) to 5.3 min (13 faces) on 16 vCPUs, summing to 7.6 min.", "r²SCAN+rVV10 relaxation in a fixed cell, 4 runs (spin-polarised, cell with vacuum): from 2.6 min (26 atoms, 64 k-points, 5 steps) to 7.4 min (52 atoms, 24 k-points, 5 steps) on 16 vCPUs, summing to 21 min.", "r²SCAN+rVV10 relaxation in a fixed cell, 2 runs (spin-polarised, cell with vacuum): 9.4 min (78 atoms, 8 k-points, 5 steps) and 13 min (52 atoms, 16 k-points, 6 steps) on 32 vCPUs (Intel Xeon).", "r²SCAN+rVV10 single point, 10 runs (spin-polarised): from 83 s (26 atoms, 252 k-points) to 9.0 min (52 atoms, 24 k-points, cell with vacuum) on 16 vCPUs, summing to 45 min.", "Together these used 31 vCPU-hours.", "These runs were for 6 cuts of its faces together."]}}